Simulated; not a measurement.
{"formula": "Ba5ScTi4O15", "space_group": "Cm", "property": "electric field gradients and quadrupole couplings", "method": {"name": "r²SCAN", "program": "dft", "known_error": "In our tests on 74 crystals, none a known magnet or with a U, 83 quadrupole couplings lay typically 10% from the measured ones, but small ones can be far off, and in four salts with nearly degenerate d orbitals Fe's Mössbauer splittings were mostly 1.6 to 3 times too large."}, "notes": ["The gradients are for atoms at rest. Vzz is the tensor's principal value of largest size. A coupling is the size of eQVzz/h, for the isotope's tabulated quadrupole moment Q (Stone, IAEA, INDC(NDS)-0833, 2021). A site's number counts its element's sites in the structure's order.", "The gradients are those of the magnetic state, whose order, uneven filling of the orbitals or slight distortion can give a site a gradient or an asymmetry that the structure's symmetry forbids. Where it makes a site's atoms differ, the largest is given. An NQR line leaves out the hyperfine field of that order, which would split it.", "The remaining notes are on the crystal's structure and ground state.", "Without a U, r²SCAN can turn an insulating oxide or halide with moments into a metal.", "r²SCAN can give a metal moments that are too large, or that the real one lacks, and can choose the wrong order."], "caution": "Some of these results are doubtful; see the notes after them.", "structure": {"cell": {"a": 28.429, "b": 5.679, "c": 4.127, "beta": 90.08}, "sites": [["Ba", "2a", 0, 0, 0], ["Ba", "2a", 0.1991, 0, 0.9861], ["Ba", "2a", 0.3995, 0, 0.9973], ["Ba", "2a", 0.6, 0, 0.9905], ["Ba", "2a", 0.7991, 0, 0.9869], ["Sc", "2a", 0.8995, 0, 0.4964], ["Ti", "2a", 0.0992, 0, 0.4639], ["Ti", "2a", 0.2998, 0, 0.4665], ["Ti", "2a", 0.4992, 0, 0.5278], ["Ti", "2a", 0.7, 0, 0.4657], ["O", "2a", 0.1003, 0, 0.021], ["O", "2a", 0.297, 0, 0.0204], ["O", "2a", 0.5019, 0, 0.9766], ["O", "2a", 0.6989, 0, 0.024], ["O", "2a", 0.8996, 0, 0.9967], ["O", "4b", 0.0519, 0.247, 0.4976], ["O", "4b", 0.1495, 0.2501, 0.5064], ["O", "4b", 0.2473, 0.253, 0.507], ["O", "4b", 0.3457, 0.2389, 0.5023], ["O", "4b", 0.4534, 0.239, 0.4924]], "relaxed_in": "r²SCAN", "starting_structure": "a guess, made by putting other elements into another crystal's structure, and relaxing or resizing it with learned potentials"}, "values": {"sites": {"Ba1": {"Vzz_1e21_V_per_m2": 0.66, "asymmetry": 0.26, "isotope": "137Ba", "quadrupole_coupling_size_MHz": 3.74, "highest_NQR_line_MHz": 1.89}, "Ba2": {"Vzz_1e21_V_per_m2": 1.11, "asymmetry": 0.64, "isotope": "137Ba", "quadrupole_coupling_size_MHz": 6.33, "highest_NQR_line_MHz": 3.38}, "Ba3": {"Vzz_1e21_V_per_m2": 2.6, "asymmetry": 0.89, "isotope": "137Ba", "quadrupole_coupling_size_MHz": 14.8, "highest_NQR_line_MHz": 8.32}, "Ba4": {"Vzz_1e21_V_per_m2": -1.25, "asymmetry": 0.68, "isotope": "137Ba", "quadrupole_coupling_size_MHz": 7.13, "highest_NQR_line_MHz": 3.83}, "Ba5": {"Vzz_1e21_V_per_m2": 0.66, "asymmetry": 0.23, "isotope": "137Ba", "quadrupole_coupling_size_MHz": 3.77, "highest_NQR_line_MHz": 1.9}, "Sc": {"Vzz_1e21_V_per_m2": -4.01, "asymmetry": 0.24, "Vzz_axis": "along c (towards a neighbouring O)", "isotope": "45Sc", "quadrupole_coupling_size_MHz": 21.3, "highest_NQR_line_MHz": 4.55}, "Ti1": {"Vzz_1e21_V_per_m2": 2.41, "asymmetry": 0.3, "isotope": "49Ti", "quadrupole_coupling_size_MHz": 14.4, "highest_NQR_line_MHz": 3.06}, "Ti2": {"Vzz_1e21_V_per_m2": 2.93, "asymmetry": 0.01, "isotope": "49Ti", "quadrupole_coupling_size_MHz": 17.5, "highest_NQR_line_MHz": 3.76}, "Ti3": {"Vzz_1e21_V_per_m2": 3.17, "asymmetry": 0.01, "isotope": "49Ti", "quadrupole_coupling_size_MHz": 18.9, "highest_NQR_line_MHz": 4.05}, "Ti4": {"Vzz_1e21_V_per_m2": 2.32, "asymmetry": 0.29, "isotope": "49Ti", "quadrupole_coupling_size_MHz": 13.9, "highest_NQR_line_MHz": 2.95}, "O1": {"Vzz_1e21_V_per_m2": 1.72, "asymmetry": 0.08, "isotope": "17O", "quadrupole_coupling_size_MHz": 1.06, "highest_NQR_line_MHz": 0.319}, "O2": {"Vzz_1e21_V_per_m2": 1.58, "asymmetry": 0.01, "isotope": "17O", "quadrupole_coupling_size_MHz": 0.981, "highest_NQR_line_MHz": 0.294}, "O3": {"Vzz_1e21_V_per_m2": 1.74, "asymmetry": 0.01, "isotope": "17O", "quadrupole_coupling_size_MHz": 1.08, "highest_NQR_line_MHz": 0.323}, "O4": {"Vzz_1e21_V_per_m2": 1.61, "asymmetry": 0.09, "isotope": "17O", "quadrupole_coupling_size_MHz": 0.998, "highest_NQR_line_MHz": 0.299}, "O5": {"Vzz_1e21_V_per_m2": -2.04, "asymmetry": 0.02, "isotope": "17O", "quadrupole_coupling_size_MHz": 1.27, "highest_NQR_line_MHz": 0.38}, "O6": {"Vzz_1e21_V_per_m2": -1.94, "asymmetry": 0.27, "isotope": "17O", "quadrupole_coupling_size_MHz": 1.2, "highest_NQR_line_MHz": 0.355}, "O7": {"Vzz_1e21_V_per_m2": -2.81, "asymmetry": 0.3, "isotope": "17O", "quadrupole_coupling_size_MHz": 1.74, "highest_NQR_line_MHz": 0.512}, "O8": {"Vzz_1e21_V_per_m2": -1.97, "asymmetry": 0.31, "isotope": "17O", "quadrupole_coupling_size_MHz": 1.22, "highest_NQR_line_MHz": 0.36}, "O9": {"Vzz_1e21_V_per_m2": 0.46, "asymmetry": 0.89, "isotope": "17O", "quadrupole_coupling_size_MHz": 0.286, "highest_NQR_line_MHz": 0.077}, "O10": {"Vzz_1e21_V_per_m2": 0.43, "asymmetry": 0.63, "isotope": "17O", "quadrupole_coupling_size_MHz": 0.265, "highest_NQR_line_MHz": 0.075}}}, "ground_state": {"method": "r²SCAN", "program": "dft", "energy_above_hull_meV_per_atom": 19, "magnetic_order": "ferromagnetic", "kind_of_order_is_decided_in_this_method": false}, "notes_on_the_results": {"notes": ["At Ba1, Ba2, Ba3, Ba4, Ba5, Ti1, Ti2, Ti3, Ti4, O1, O2, O3, O4, O5, O6, O7, O8, O9 and O10, a coarser mesh of k-points may change the gradient by up to a quarter, or by 0.04 × 10²¹ V/m² where it is small.", "Where the asymmetry is near 1, Vzz's sign and axis say little.", "The remaining notes are on the crystal's structure and ground state.", "The magnetic order is undecided, since the lowest states are too close to rank with confidence.", "The ground state's Fermi level lies about 0.4 eV below a gap of about 2.5 eV, with 1 hole between them for every 25 atoms. A functional without exact exchange, or a high symmetry, can spread out a carrier that the real crystal traps."]}, "run_times": {"this_property": ["r²SCAN single point with electric field gradients, 2 runs (25 atoms, spin-polarised): 85 s (140 k-points) and 2.7 min (320 k-points) on 16 vCPUs (AMD EPYC)."]}}